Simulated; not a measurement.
{"formula": "CaCu2O4", "space_group": "I4_1/a", "property": "point defect", "of": {"defect": "N on O's site"}, "method": {"name": "r²SCAN supercell at one k-point, searched from several starting structures in PBEsol, corrected for its size, and set against HSE06's band edges", "program": "VASP 6.6.1, with our DFT code for the band edges and the permittivity, and pydefect 0.10.1 for the correction", "known_error": "Twenty-four acceptors' levels were 0.26 eV from measured ones on average, and mostly too deep; formation energies were 0.5 eV off for Schottky and Frenkel pairs, nearly all in halides, and a like calculation of neutral oxygen vacancies was 0.8 eV off."}, "notes": ["Charges from +3 to −1 were calculated, in a supercell of 84 atoms whose images lie 10.2 Å apart. There, at one mean-value k-point, away from Γ, VASP relaxed 17 defect structures with PBEsol, and then, with r²SCAN, the best at each charge that the defect held. A relaxation stops, often at its first step in the second functional, once it is predicted to gain under 4 meV more in the first or 8 meV in the second, and that gain is counted. One that runs out of steps may have up to 50 meV left. The size correction (after Kumagai and Oba) uses a static permittivity of 10.1 to 14.5 by axis.", "Only the nearest neighbours are listed, so longer bonds may be left out.", "The remaining notes are on the crystal's structure and ground state.", "In our tests on oxides and fluorides of Cu or Ag that is beyond divalent, the gap in r²SCAN was typically 45 to 65% narrower than HSE06's, which may itself be too wide."], "caution": "Some of these results are doubtful; see the notes after them.", "values": {"host_band_gap_eV": 2.27, "stable_charges": null, "transition_levels": [{"charges": "+1/0", "above_valence_band_eV": null, "below_conduction_band_eV": null}], "formation_energy_with_fermi_level_at_valence_band_top_eV": {"+1": null, "0": 3.96, "-1": 6.3}, "formation_energy_with_fermi_level_in_mid_gap_eV": 3.96, "growth_for_these_energies": {"chemical_potentials_from_elements_at_0_K_eV": {"N": -1.03, "O": -0.88}, "in_equilibrium_with": ["N₂ gas at 1000 K and 1 bar", "solid CaCu₃O₄ from the Materials Project", "solid Ca₂CuO₃ from the Materials Project"]}, "unpaired_electrons": {"+1": null, "0": 1}}, "structure": {"origin_choice": 2, "cell": {"a": 5.706, "c": 9.391}, "sites": [["Ca", "4a", 0, 0.25, 0.125], ["Cu", "8d", 0, 0, 0.5], ["O", "16f", 0.1423, 0.0246, 0.3257]], "relaxed_in": "r²SCAN", "starting_structure": "a calculated one from the Materials Project"}, "ground_state": {"method": "r²SCAN", "program": "our DFT code", "energy_above_hull_meV_per_atom": 0, "magnetic_order": "none"}, "notes_on_the_results": {"notes": ["Aligned by the mean electrostatic potential, HSE06's valence-band top lies 0.99 eV below r²SCAN's, and its conduction-band bottom 0.36 eV above r²SCAN's, whose gap is 0.91 eV with the supercell's settings. Unless it is said below, a deep level stays put while those edges move, so its depth changes by that edge's shift.", "No negative state was found to be stable in the gap (though the crossing (0/−1) lies only 0.08 eV inside the conduction band).", "At a charge of 0, with one unpaired electron and 76% of the atoms' spin on one N, it has 2 Cu at 1.81 Å and 2 Ca at 2.53 to 2.59 Å, where O had 2 Cu at 1.83 Å and 2 Ca at 2.42 to 2.46 Å. At a charge of +1, it has 1 O at 1.33 Å, 2 Cu at 1.82 to 2.01 Å and 1 Ca at 2.47 Å, where O had 2 Cu at 1.83 Å and 2 Ca at 2.42 to 2.46 Å (of which 1 Ca is now 2.86 Å away), and lies 0.4 Å off the site, and one O atom has moved 1.1 Å towards the defect's site.", "By these energies the crystal can't form from O₂ at 1000 K and 1 bar (−1.10 eV for O), so the growth that needs the least of that gas is taken, whether or not it is the best.", "Not every starting structure settled in the search for a distortion that traps a hole at a charge of −1, so a lower state at a charge of 0 may have been missed.", "This method gives each carrier all of its band edge's move from r²SCAN to HSE06, or none of it, though a carrier may really take a part. Carriers that several atoms near the defect share are given none, which may leave the calculated state too low at a charge of +3. Carriers in a wide orbital are given all of it, which raises the calculated state by 2.0 eV at a charge of +3 and 1.0 eV at +2, and may be too much. So the energy at a charge of +3 or +2 turns on that, and isn't settled. That leaves the list of stable charges unsettled.", "With two or more holes, this defect may have a lower structure than the search found, since the atoms around it can then bond or move in more ways than were tried. So the values that this is likeliest to change aren't given, and the others are for the structures that were found.", "The remaining notes are on the crystal's structure and ground state.", "Learned potentials relaxed some other structures of this formula and put them higher, and DFT didn't calculate them, so one may still be lower."]}, "run_times": {"this_property": ["Our DFT code, r²SCAN single point (14 atoms, 4×4×4 k-mesh): 4 s on 4 vCPUs (AMD EPYC 9R45).", "Our DFT code, HSE06 single point with band energies (14 atoms, 5×5×5 k-mesh, bands at 2 k-points): 71 s on 16 vCPUs (AMD EPYC).", "Our DFT code, r²SCAN single point with band energies (14 atoms, 5×5×5 k-mesh, bands at 4 k-points): 27 s on 4 vCPUs (AMD EPYC 7571).", "Our DFT code, r²SCAN DFPT Γ-point phonons, permittivity and Born charges with their ground state (14 atoms, 144 k-points, further k-points of its own for the field's response): 92 s on 16 vCPUs (AMD EPYC).", "pydefect, finite-size charge corrections, 18 runs: 2 to 3 s each on 4 vCPUs, summing to 39 s.", "Its runs, timed or not, include those on the perfect crystal, and any on an element, but not those behind its hull of competing phases."]}}